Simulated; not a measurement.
{"formula": "SrAuSi3", "space_group": "I4mm", "property": "relaxed structure and ground state", "method": {"name": "r²SCAN+D3", "program": "dft", "in_general": "The crystal is relaxed with density functional theory in a plane-wave PAW code, using r²SCAN+D3, with spin. That is r²SCAN, a meta-GGA functional, with the D3(BJ) correction for dispersion forces. DFT starts from a learned potential's guess (PET-MAD or PET-OMat) where that lies near the starting structure, and from the starting structure too where the guess goes far. A few collinear magnetic orders are tried wherever a moment survives, and the relaxation keeps the starting symmetry unless such an order lowers it. All this is at 0 K, for perfectly ordered crystals, without zero-point energy, spin–orbit coupling or a Hubbard U. D3 adds an attraction between pairs of atoms, whose strength goes by their elements and their numbers of neighbours. It is used with Becke–Johnson damping and without its three-body term. D4 has one, but its pair terms differ too, since they depend on charges and have other fitted numbers. In the binding between layers, chains or molecules, that difference outweighed the triples in about half of 38 crystals that we compared. For some elements the pairs' strength can change abruptly with the number of neighbours, which put steps of up to 75 meV per atom in the energies of their measured crystals as we scaled the cells. Such steps turned up with Cr, Mn, Fe, Co, Ni, Ge, Mo, Tc, Ru, Pd, In, Sn, W, Re, Tl and Pb, though seldom with some of them."}, "structure": {"cell": {"a": 4.392, "c": 9.88}, "sites": [["Sr", "2a", 0, 0, 0], ["Au", "2a", 0, 0, 0.3663], ["Si", "2a", 0, 0, 0.6193], ["Si", "4b", 0, 0.5, 0.2429]], "relaxed_in": "r²SCAN+D3", "starting_structure": "a calculated one from the Materials Project", "before_relaxation": {"space_group": "I4mm", "cell": {"a": 4.428, "c": 9.91}, "sites": [["Sr", "2a", 0, 0, 0], ["Au", "2a", 0, 0, 0.3658], ["Si", "2a", 0, 0, 0.6205], ["Si", "4b", 0, 0.5, 0.2432]]}}, "values": {"volume_Å3_per_atom": 19.06, "density_g_per_cm3": 6.43, "formation_energy_eV_per_atom": -0.405, "band_gap_eV": 0.0, "magnetic_order": "none"}, "notes_on_the_results": {"notes": ["Relaxed SrAuSi₃: space group I4mm, 5 atoms in the primitive cell, 19.06 Å³ per atom, 6.43 g/cm³", "Neighbours: Sr has 12 Si (4 at 3.25, 4 at 3.32 and 4 at 3.36 Å) and 4 Au at 3.37 Å [1 more Si at 3.76 Å]. Au has 5 Si (1 at 2.50 and 4 at 2.51 Å) and 4 Sr at 3.37 Å. Si1 has 1 Au at 2.50 Å, 4 Si at 2.51 Å and 4 Sr at 3.32 Å [1 more Sr at 3.76 Å]. Si2 has 2 Au at 2.51 Å, 2 Si at 2.51 Å and 4 Sr (2 at 3.25 and 2 at 3.36 Å) [4 more Si at 3.11 Å].", "Formation energy: −0.405 eV per atom, from fcc Sr (space group Fm-3m, ferromagnetic in r²SCAN+D3, unlike the real metal; the moments lower it by about 8 meV per atom), fcc Au (space group Fm-3m) and Si (space group Fd-3m).", "Magnetism: no moments survive from a start with parallel spins.", "Band gap (r²SCAN+D3): none, so it is a metal. The density of states at the Fermi level, averaged over about 0.1 eV, is 0.24 per eV per atom."]}, "run_times": {"this_calculation": ["r²SCAN+D3 single point, 4 runs (5 atoms): from 7 s (400 k-points, light settings) to 10 s (972 k-points) on 4 vCPUs (AMD EPYC), summing to 34 s.", "r²SCAN+D3 relaxation (5 atoms, 400 k-points, 5 steps): 12 s on 4 vCPUs (AMD EPYC).", "r²SCAN+D3 single point with band energies (5 atoms, 512 k-points, bands at 199 k-points): 14 s on 4 vCPUs (AMD EPYC).", "s-dftd3, D3 dispersion energies at several volumes (5 atoms): 1 s on 4 vCPUs (AMD EPYC).", "Together these used 4.1 vCPU-minutes."]}}